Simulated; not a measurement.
{"formula": "Sr6Nb2O11", "space_group": "P1", "property": "band gap", "method": {"name": "HSE06, without phonons or spin–orbit coupling, but for the values that name the coupling", "program": "dft"}, "notes": ["Coordinates of k are in the reciprocal axes of the conventional cell."], "structure": {"cell": {"a": 5.952, "b": 5.962, "c": 19.284, "alpha": 81.7, "beta": 82.42, "gamma": 60.09}, "sites": [["Sr", "1a", 0, 0, 0], ["Sr", "1a", 0.0257, 0.081, 0.8166], ["Sr", "1a", 0.177, 0.2625, 0.402], ["Sr", "1a", 0.2273, 0.3586, 0.2186], ["Sr", "1a", 0.3091, 0.3161, 0.0301], ["Sr", "1a", 0.3882, 0.4441, 0.689], ["Sr", "1a", 0.4734, 0.5877, 0.5004], ["Sr", "1a", 0.5252, 0.6342, 0.3178], ["Sr", "1a", 0.6641, 0.7178, 0.9011], ["Sr", "1a", 0.6924, 0.7954, 0.7183], ["Sr", "1a", 0.8271, 0.8905, 0.5292], ["Sr", "1a", 0.8774, 0.0428, 0.1888], ["Nb", "1a", 0.0281, 0.2454, 0.6093], ["Nb", "1a", 0.342, 0.3997, 0.8596], ["Nb", "1a", 0.6742, 0.6796, 0.1093], ["Nb", "1a", 0.8483, 0.9568, 0.359], ["O", "1a", 0.0065, 0.6797, 0.1093], ["O", "1a", 0.0528, 0.5182, 0.7954], ["O", "1a", 0.0836, 0.0691, 0.2964], ["O", "1a", 0.0968, 0.6719, 0.9236], ["O", "1a", 0.1479, 0.7031, 0.4167], ["O", "1a", 0.1601, 0.0632, 0.529], ["O", "1a", 0.1831, 0.4761, 0.5817], ["O", "1a", 0.2153, 0.1081, 0.6901], ["O", "1a", 0.2337, 0.1548, 0.9126], ["O", "1a", 0.4443, 0.6453, 0.802], ["O", "1a", 0.4863, 0.8041, 0.0288], ["O", "1a", 0.5194, 0.0392, 0.1369], ["O", "1a", 0.5411, 0.5553, 0.1898], ["O", "1a", 0.5443, 0.2005, 0.3047], ["O", "1a", 0.5903, 0.1199, 0.7984], ["O", "1a", 0.6244, 0.8425, 0.422], ["O", "1a", 0.6283, 0.2911, 0.9244], ["O", "1a", 0.6967, 0.5777, 0.6097], ["O", "1a", 0.7522, 0.2404, 0.4214], ["O", "1a", 0.7976, 0.0904, 0.6361], ["O", "1a", 0.9023, 0.32, 0.0817], ["O", "1a", 0.9294, 0.6883, 0.2941]], "relaxed_in": "r²SCAN", "starting_structure": "a calculated one from the Alexandria database"}, "values": {"band_gap_eV": 5.05, "gap_type": "indirect", "valence_top_at": "zone-boundary point k = (0, 0.5, 0.5)", "conduction_bottom_at": "Γ", "least_direct_gap_eV": 5.11, "least_direct_gap_at": "Γ", "band_gap_with_spin_orbit_eV": 5.05}, "ground_state": {"method": "r²SCAN", "program": "dft", "energy_above_hull_meV_per_atom": 0, "band_gap_eV": 4.04, "magnetic_order": "none"}, "notes_on_the_results": {"notes": ["Spin–orbit coupling doesn't change the gap in r²SCAN on this structure, and so is taken not to change HSE06's."], "on_the_method": {"known_error": "In our tests on 35 oxides of early transition metals to which it gave over 4 eV, HSE06's gap was always wider than the measured one, mostly an edge of absorption, by 1.0 eV on average."}}, "run_times": {"this_property": ["HSE06 single point with band energies (38 atoms, 16 k-points, bands at 4 k-points): 71 s on 32 vCPUs (AMD EPYC).", "r²SCAN+SOC single point with band energies (38 atoms, 16 k-points, with a search for the band edges over many further k-points): 7.0 min on 16 vCPUs (AMD EPYC).", "Together these used 2.5 vCPU-hours.", "Of these, the runs added for a study of the band edges with spin–orbit coupling (methods run: r²SCAN+SOC) used 1.9 vCPU-hours.", "A calculation may also rest on runs that weren't added for it."]}}